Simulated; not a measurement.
{"conductor": "Ta2N (anti-CdI2 type)", "space_group": "P-3m1 (164)", "shape": "a free-standing (0001) film with both faces ending in Ta that, as cut, lies 1.26 Å above the next layer, of N", "atoms_in_the_bare_cut's_repeat": "Ta16N8", "nominal_thickness_nm_at_r²SCAN's_lattice": 3.92, "series": ["The (0001) films of Ta2N (anti-CdI2 type) with both faces ending in Ta that, as cut, lies 1.26 Å above the next layer, of N"], "about": "The ballistic conductance counts the channels that are open along the current, with the atoms at rest. It's the most that this perfect periodic structure could pass, with ideal contacts, and isn't a resistivity: a real line conducts far less once it's longer than a mean free path, and roughness can scatter its surface's states most.", "method": "Plane-wave PAW DFT in VASP, in r²SCAN, PBEsol, RPBE and PBEsol+SOC, at 450 eV, with the datasets N and Ta_pv, about 15 Å of vacuum and no dipole correction. The structure is r²SCAN's, and in PBEsol and RPBE it's scaled evenly to that method's own bulk volume, without being relaxed again. PBEsol+SOC adds spin–orbit coupling to PBEsol's converged potential, without further self-consistency. The self-consistent run, which gives the work function, has a Gaussian smearing of 0.06 eV, and k-points that span 60 Å or more. In its fixed potential we took the bands and their slopes at 91 k-points in r²SCAN. Our own script then continued each level linearly across its cell of that mesh, found the chemical potential at 300 K, and averaged the number of open channels over the electrons' energies. The bulk's values are calculated likewise, along the same direction. The nominal thickness is that of a layer that holds the conductor's atoms at the bulk's mean volume for an atom. The excess energy is at 0 K, over as much of the bulk crystal as its atoms make. 1 fΩ m² is 10⁻¹⁵ Ω m², and one quantum is 77.5 µS.", "structure_found_by": "It's a flat cut through the crystal. It keeps r²SCAN's bulk lattice along its plane, in the shortest repeat. PBEsol relaxed all its atoms, both as cut and from a shaken start with no symmetry. The shaken one ended no lower, to within 8 meV, so r²SCAN then relaxed the other. Longer repeats and other packings weren't searched, so it needn't be the lowest form, and a real film might reconstruct or break up. r²SCAN's relaxation has 0.1 eV of smearing, and k-points that span 40 Å or more. With those it also tried a start with parallel moments and one with mixed signs. No moment of 0.1 μB stayed that lowers the cell by 3 meV, so the final runs start with no spin.", "tests": "Our sums gave free electrons' exact conductance within 1% in one, two and three dimensions, but they can miscount at a node or a small gap, usually upwards, unless the mesh there is very fine. Several metals' bulk conductances are within about 1% of those that a second code, our DFT code, gave by another method, and CoSi's and CuAl2's within 3%. A finer mesh moved most tested bulks' by at most about 1%. In seven films, of Cu, Ru, Mo, NiAl, MoP, CoSi and NbAs, a cutoff of 600 eV, 5 Å more vacuum, denser k-points or a finer mesh for the bands moved r²SCAN's conductance by at most 1.1%, its excess energy by 0.4% and its work function by 0.03 eV (0.7%). ", "lab_check": "The conductance hasn't been checked against measurements. The work functions missed our check, on 24 clean faces of ten elements, in films of 1.5 nm or more, against Derry, Kern and Worth's recommended values (as arXiv:1902.07811 quotes them). On average r²SCAN's were 0.28 eV (5.9%) off, PBEsol's 0.20 eV (4.2%) and RPBE's 0.41 eV (8.7%), mostly too low, where our mark was 5%. Their changes between faces were 38 to 43% off, against a mark of 35%, though about 89% had the right sign.", "results": {"r²SCAN": {"ballistic_conductance_along": {"[11-20]": {"in_quanta_of_2e2_over_h_per_nm_of_width": 26.8, "per_area_of_the_cross_section_per_fOhm_m2": 0.53, "the_bulk's_per_fOhm_m2": 0.703, "over_the_bulk's": 0.753, "quanta_with_the_chemical_potential_shifted_by_eV": {"-0.2": 26.4, "-0.1": 25.3, "+0.1": 29.2, "+0.2": 29.9}, "conductivity_over_the_bulk's_if_all_states_had_one_lifetime": 0.588}, "[1-100]": {"in_quanta_of_2e2_over_h_per_nm_of_width": 26.3, "per_area_of_the_cross_section_per_fOhm_m2": 0.519, "the_bulk's_per_fOhm_m2": 0.706, "over_the_bulk's": 0.736, "quanta_with_the_chemical_potential_shifted_by_eV": {"-0.2": 25.6, "-0.1": 24.6, "+0.1": 28.6, "+0.2": 29.3}, "conductivity_over_the_bulk's_if_all_states_had_one_lifetime": 0.588}}, "density_of_states_at_the_chemical_potential_per_eV_and_atom_of_the_conductor": 0.415, "the_bulk's_density_of_states": 0.38, "work_function_eV": 4.91, "excess_energy_eV_per_atom": 0.132, "excess_energy_per_nominal_surface_J_m2": 3.09}, "PBEsol": {"lengths_scaled_by": 0.9957, "ballistic_conductance_along": {"[11-20]": {"in_quanta_of_2e2_over_h_per_nm_of_width": 26.4, "per_area_of_the_cross_section_per_fOhm_m2": 0.525, "the_bulk's_per_fOhm_m2": 0.692, "over_the_bulk's": 0.758, "quanta_with_the_chemical_potential_shifted_by_eV": {"-0.2": 32.2, "-0.1": 27.4, "+0.1": 29.5, "+0.2": 30.3}, "conductivity_over_the_bulk's_if_all_states_had_one_lifetime": 0.608}, "[1-100]": {"in_quanta_of_2e2_over_h_per_nm_of_width": 26.0, "per_area_of_the_cross_section_per_fOhm_m2": 0.517, "the_bulk's_per_fOhm_m2": 0.697, "over_the_bulk's": 0.741, "quanta_with_the_chemical_potential_shifted_by_eV": {"-0.2": 30.9, "-0.1": 26.7, "+0.1": 28.9, "+0.2": 29.7}, "conductivity_over_the_bulk's_if_all_states_had_one_lifetime": 0.608}}, "density_of_states_at_the_chemical_potential_per_eV_and_atom_of_the_conductor": 0.371, "the_bulk's_density_of_states": 0.377, "work_function_eV": 4.98, "excess_energy_eV_per_atom": 0.135, "excess_energy_per_nominal_surface_J_m2": 3.2}, "RPBE": {"lengths_scaled_by": 1.009, "ballistic_conductance_along": {"[11-20]": {"in_quanta_of_2e2_over_h_per_nm_of_width": 26.1, "per_area_of_the_cross_section_per_fOhm_m2": 0.512, "the_bulk's_per_fOhm_m2": 0.679, "over_the_bulk's": 0.753, "quanta_with_the_chemical_potential_shifted_by_eV": {"-0.2": 29.8, "-0.1": 25.5, "+0.1": 29.2, "+0.2": 29.8}, "conductivity_over_the_bulk's_if_all_states_had_one_lifetime": 0.599}, "[1-100]": {"in_quanta_of_2e2_over_h_per_nm_of_width": 25.7, "per_area_of_the_cross_section_per_fOhm_m2": 0.503, "the_bulk's_per_fOhm_m2": 0.682, "over_the_bulk's": 0.738, "quanta_with_the_chemical_potential_shifted_by_eV": {"-0.2": 28.7, "-0.1": 24.8, "+0.1": 28.7, "+0.2": 29.2}, "conductivity_over_the_bulk's_if_all_states_had_one_lifetime": 0.599}}, "density_of_states_at_the_chemical_potential_per_eV_and_atom_of_the_conductor": 0.402, "the_bulk's_density_of_states": 0.4, "work_function_eV": 4.74, "excess_energy_eV_per_atom": 0.121, "excess_energy_per_nominal_surface_J_m2": 2.78}, "PBEsol+SOC": {"lengths_scaled_by": 0.9957, "ballistic_conductance_along": {"[11-20]": {"in_quanta_of_2e2_over_h_per_nm_of_width": 24.6, "per_area_of_the_cross_section_per_fOhm_m2": 0.489, "the_bulk's_per_fOhm_m2": 0.655, "over_the_bulk's": 0.747, "quanta_with_the_chemical_potential_shifted_by_eV": {"-0.2": 30.6, "-0.1": 25.7, "+0.1": 28.0, "+0.2": 28.2}, "conductivity_over_the_bulk's_if_all_states_had_one_lifetime": 0.6}, "[1-100]": {"in_quanta_of_2e2_over_h_per_nm_of_width": 24.2, "per_area_of_the_cross_section_per_fOhm_m2": 0.481, "the_bulk's_per_fOhm_m2": 0.659, "over_the_bulk's": 0.73, "quanta_with_the_chemical_potential_shifted_by_eV": {"-0.2": 29.4, "-0.1": 25.0, "+0.1": 27.5, "+0.2": 27.7}, "conductivity_over_the_bulk's_if_all_states_had_one_lifetime": 0.6}}, "density_of_states_at_the_chemical_potential_per_eV_and_atom_of_the_conductor": 0.361, "the_bulk's_density_of_states": 0.367}}, "agreement_on_the_conductance_per_area": {"[11-20]": {"range_across_methods_as_percent_of_their_mean": 8, "it_is": "below the bulk's in every method"}, "[1-100]": {"range_across_methods_as_percent_of_their_mean": 8, "it_is": "below the bulk's in every method"}}, "inside_the_film": {"about": "In r²SCAN. The shares of the conductance along [11-20] weigh each state by its projections on the atoms' spheres, which favour d orbitals.", "layers": 24, "spacings_of_the_top_layers_in_the_bulk_and_here_A": [[1.261, 1.235], [1.261, 1.232], [2.374, 2.368]], "percent_of_the_conductance_by_layer_from_the_top": [["Ta", 5.0], ["N", 0.9], ["Ta", 5.1], ["Ta", 4.9], ["N", 1.0], ["Ta", 6.7], ["Ta", 6.0], ["N", 0.8], ["Ta", 5.9], ["Ta", 6.4], ["N", 1.0], ["Ta", 6.2], ["Ta", 6.2], ["N", 1.0], ["Ta", 6.4], ["Ta", 5.9], ["N", 0.8], ["Ta", 6.0], ["Ta", 6.7], ["N", 1.0], ["Ta", 4.9], ["Ta", 5.1], ["N", 0.9], ["Ta", 5.0]], "surface_states": {"about": "States with over three quarters of their weight within 5 Å of the outermost atoms. We haven't tested which of them are topological.", "percent_of_the_conductance": 0, "percent_of_the_atoms_that_lie_there": 33}}, "structure_in_r²SCAN": {"repeat_A": [[3.0754, 0.0, 0.0], [1.5377, 2.6633, 0.0]], "currents'_directions": {"[11-20]": [1.0, 0.0, 0.0], "[1-100]": [0.0, -1.0, 0.0]}, "atoms_A": [["Ta", 3.075, 1.776, 7.531], ["N", 4.613, 2.663, 8.766], ["Ta", 1.538, 0.888, 9.998], ["Ta", 3.075, 1.776, 12.366], ["N", 4.613, 2.663, 13.64], ["Ta", 1.538, 0.888, 14.91], ["Ta", 3.075, 1.776, 17.289], ["N", 4.613, 2.663, 18.543], ["Ta", 1.538, 0.888, 19.8], ["Ta", 3.075, 1.776, 22.19], ["N", 4.613, 2.663, 23.453], ["Ta", 1.538, 0.888, 24.715], ["Ta", 3.075, 1.776, 27.085], ["N", 4.613, 2.663, 28.347], ["Ta", 1.538, 0.888, 29.61], ["Ta", 3.075, 1.776, 32.0], ["N", 4.613, 2.663, 33.257], ["Ta", 1.538, 0.888, 34.511], ["Ta", 3.075, 1.776, 36.89], ["N", 4.613, 2.663, 38.16], ["Ta", 1.538, 0.888, 39.434], ["Ta", 3.075, 1.776, 41.802], ["N", 4.613, 2.663, 43.034], ["Ta", 1.538, 0.888, 44.269]]}, "run_times": ["r²SCAN relaxation of a bulk crystal, in VASP, 2 runs (3 atoms): 51 to 266 s each on 16 vCPUs (AMD EPYC).", "r²SCAN bands of a bulk crystal, in VASP (3 atoms): 279 s on 32 vCPUs (Intel Xeon).", "PBEsol relaxation of a bulk crystal, in VASP, 2 runs (3 atoms): 14 to 103 s each on 16 vCPUs (AMD EPYC).", "PBEsol bands of a bulk crystal, in VASP (3 atoms): 78 s on 32 vCPUs (AMD EPYC).", "RPBE relaxation of a bulk crystal, in VASP, 2 runs (3 atoms): 65 to 81 s each on 16 vCPUs (AMD EPYC).", "RPBE bands of a bulk crystal, in VASP (3 atoms): 139 s on 32 vCPUs (AMD EPYC).", "PBEsol bands with spin–orbit coupling of a bulk crystal, in VASP (3 atoms): 361 s on 32 vCPUs (Intel Xeon).", "PBEsol relaxation of a film, in VASP, 2 runs (24 atoms): 1,665 to 6,011 s each on 16 vCPUs (AMD EPYC).", "r²SCAN relaxation of a film, in VASP (24 atoms): 8,049 s on 16 vCPUs (AMD EPYC).", "r²SCAN single point of a film, in VASP, 2 runs (24 atoms): 2,802 to 4,696 s each on 16 vCPUs (AMD EPYC).", "r²SCAN bands of a film, in VASP (24 atoms): 3,389 s on 16 vCPUs (Intel Xeon).", "r²SCAN single point of a bulk crystal, in VASP (3 atoms): 77 s on 16 vCPUs (Intel Xeon).", "PBEsol bands of a film, in VASP (24 atoms): 1,699 s on 16 vCPUs (AMD EPYC).", "PBEsol single point of a bulk crystal, in VASP (3 atoms): 30 s on 16 vCPUs (AMD EPYC).", "RPBE bands of a film, in VASP (24 atoms): 2,393 s on 16 vCPUs (AMD EPYC).", "RPBE single point of a bulk crystal, in VASP (3 atoms): 27 s on 16 vCPUs (Intel Xeon).", "PBEsol bands with spin–orbit coupling of a film, in VASP (24 atoms): 8,072 s on 16 vCPUs (AMD EPYC)."]}